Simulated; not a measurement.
{"formula": "Eu2Ni4GeSi3", "space_group": "P4mm", "property": "plasma frequency and Fermi velocity", "method": {"name": "r²SCAN", "program": "The DFT code and BoltzTraP2 26.3.1", "known_error": "In our tests on 28 metals, its plasma frequencies missed the measured ones by 13% in the median and were mostly too high, most of all in the magnets Fe and FeSn, at 1.7 and 2.6 times the measured."}, "notes": ["BoltzTraP2 interpolated the bands from 792 irreducible k-points. The sums over the Fermi surface are at 300 K, without spin–orbit coupling. The plasma frequency is Drude's, unscreened. All electrons are taken to have one mean free path λ, which isn't calculated. Correlations that make electrons heavier are left out.", "These are the figures of the magnetic order that is given, and can change much with that order.", "The remaining notes are on the crystal's structure and ground state.", "r²SCAN puts Eu's filled 4f levels too high, which narrows the gap of a compound of divalent Eu or closes it, and its volume can be 5% too small. It also binds trivalent Eu too weakly, by about 0.6 eV for each Eu atom beyond its usual error, in our test against measurement.", "r²SCAN can choose the wrong magnetic order in a metal."], "values": {"plasma_frequency_eV": 3.65, "rms_fermi_velocity_1e5_m_per_s": 3.05, "resistivity_times_mean_free_path_1e-16_ohm_m2": 12.5, "lowest_plasma_frequency_eV": 2.99, "highest_plasma_frequency_eV": 3.94, "resistivity_times_mean_free_path_along_best_axis_1e-16_ohm_m2": 10.9, "resistivity_times_mean_free_path_along_worst_axis_1e-16_ohm_m2": 17.8}, "structure": {"cell": {"a": 4.025, "c": 9.793}, "sites": [["Eu", "1a", 0, 0, 0], ["Eu", "1b", 0.5, 0.5, 0.4967], ["Ni", "2c", 0.5, 0, 0.2471], ["Ni", "2c", 0.5, 0, 0.7548], ["Ge", "1a", 0, 0, 0.6282], ["Si", "1a", 0, 0, 0.3595], ["Si", "1b", 0.5, 0.5, 0.1315], ["Si", "1b", 0.5, 0.5, 0.8689]], "relaxed_in": "r²SCAN", "starting_structure": "a guess, made by putting other elements into another crystal's structure, and relaxing or resizing it with learned potentials"}, "ground_state": {"method": "r²SCAN", "program": "dft", "energy_above_hull_meV_per_atom": 16, "magnetic_order": "antiferromagnetic"}, "notes_on_the_results": {"notes": ["The plasma frequency is 3.94 eV in the ab plane and 2.99 along c, with a root mean square of 3.65. On their own k-mesh, these sums have 0.87 states per eV and atom at the Fermi level.", "The resistivity times λ is 10.9 × 10⁻¹⁶ Ω m² in the ab plane and 17.8 along c, with a harmonic mean of 12.5."]}, "run_times": {"this_property": ["r²SCAN single point with band energies, 12 runs (20 atoms, 288 k-points, spin-polarised): from 1.8 min (bands at 50 k-points) to 5.2 min (bands at 304 k-points) on 16 vCPUs (Intel Xeon), summing to 39 min.", "BoltzTraP2, band interpolation and Boltzmann transport, 4 runs (20 atoms, 46 bands): from 8 s (50 irreducible k-points) to 20 s (792 irreducible k-points) on 4 vCPUs (AMD EPYC), summing to 55 s.", "Together these used 11 vCPU-hours."]}}